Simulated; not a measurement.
{"formula": "Cd2GeP4", "space_group": "Pnma", "property": "point defect", "of": {"defect": "S on P's site", "site": ["P", "4c", 0.0992, 0.25, 0.9621]}, "method": {"name": "HSE06 supercell at one k-point, with the atoms held where r²SCAN left them after a search in PBEsol, and corrected for its size", "program": "VASP 6.6.1, with our DFT code for the band gap and the permittivities, and pydefect 0.10.1 for the correction"}, "notes": ["Only the nearest neighbours are listed, so longer bonds may be left out.", "A shallow level's depth isn't the hybrid's own, since the model takes its mass and permittivity from the study in r²SCAN."], "structure": {"cell": {"a": 7.056, "b": 7.043, "c": 12.35}, "sites": [["Cd", "8d", 0.0914, 0.0185, 0.1331], ["Ge", "4c", 0.418, 0.25, 0.9206], ["P", "4c", 0.0959, 0.25, 0.4168], ["P", "4c", 0.0992, 0.25, 0.9621], ["P", "8d", 0.0433, 0.5151, 0.6708]], "relaxed_in": "r²SCAN", "starting_structure": "a guess, made by putting other elements into another crystal's structure, and relaxing or resizing it with learned potentials"}, "values": {"host_band_gap_eV": 1.26, "stable_charges": [1, 0], "transition_levels": [{"charges": "+1/0", "above_valence_band_eV": 1.24, "below_conduction_band_eV": 0.02, "kind": "shallow donor"}]}, "ground_state": {"method": "r²SCAN", "program": "our DFT code", "energy_above_hull_meV_per_atom": 31, "magnetic_order": "none"}, "notes_on_the_results": {"notes": ["Charges from +1 to −1 were calculated, in a supercell of 56 atoms whose images lie 10.0 Å apart. There, at one mean-value k-point, away from Γ, VASP relaxed 13 defect structures with PBEsol, and then, with r²SCAN, the best at each charge that the defect held. A relaxation stops, often at its first step in the second functional, once it is predicted to gain under 4 meV more in the first or 8 meV in the second, and that gain is counted. One that runs out of steps may have up to 50 meV left. The size correction (after Kumagai and Oba) uses a static permittivity of 13.5 to 15.4 by axis. Of three sites it is on the one that is lowest at a charge of +1, by 0.54 and 0.98 eV in PBEsol. Its other charges were started only there, and on another site its levels may differ.", "VASP then ran HSE06 on three of the defect's structures and on the perfect cell, with the atoms held. Those are the states that were stable in r²SCAN or might become so, and the hybrid hasn't tested any other charge. The valence-band top is the perfect cell's highest level, moved by r²SCAN's step from its k-point to the true top, and the gap of 1.3 eV is HSE06's by our DFT code.", "As the Fermi level rises through the gap, the defect's charge goes from +1 to 0. (+1/0) is shallow: no deeper state of its electron was found, and a hydrogen-like model with a calculated band mass of 0.37 free-electron masses binds it by roughly 0.024 eV. No negative state was found to be stable in the gap (though the crossing (+1/−1) lies only 0.02 eV inside the conduction band).", "Counting from the valence-band top, the study from r²SCAN's energies, in the same gap, has (+1/−1) at 1.21 eV.", "At a charge of +1, it has 1 Ge at 2.30 Å and 4 Cd at 2.72 to 2.81 Å, where P had 1 Ge at 2.31 Å and 4 Cd at 2.60 to 2.67 Å.", "The remaining notes are on the crystal's structure and ground state.", "At its size, the gap in r²SCAN is typically 20 to 40% too narrow, by our tests, and can be under half the real one."], "on_the_method": {"known_error": "Twenty donors' levels were 0.13 eV from measured ones on average, but the eight deeper than 0.1 eV were 0.3 off and the worst 1.2."}}, "run_times": {"this_property": ["Our DFT code, r²SCAN single point (28 atoms, 18 k-points): 19 s on 4 vCPUs (AMD EPYC).", "Our DFT code, HSE06 single point with band energies (28 atoms, 24 k-points, bands at 6 k-points): 4.4 min on 32 vCPUs (AMD EPYC).", "Our DFT code, r²SCAN single point with band energies (28 atoms, 32 k-points, bands at 4 k-points): 36 s on 4 vCPUs (AMD EPYC).", "Our DFT code, r²SCAN DFPT Γ-point phonons, permittivity and Born charges with their ground state (28 atoms, 48 k-points, 320-point k-mesh for the density and further k-points of its own for the field's response): 7.6 min on 16 vCPUs (AMD EPYC).", "pydefect, finite-size charge corrections, 14 runs: 2 s each on 4 vCPUs (Intel Xeon), summing to 28 s.", "Its runs, timed or not, include those on the perfect crystal, and the semilocal search for the defect's structures."]}}